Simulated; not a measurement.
{"formula": "C5H6Br2S5", "space_group": "P-1", "property": "relaxed structure and formation energy", "method": {"name": "r²SCAN+rVV10", "program": "dft", "known_error": "On molecular and organic crystals with hydrogen in our tests, none with a Hubbard U, it put 14 formation energies 0.1 eV per atom below their measured enthalpies, and made volumes 5% too small, on average. Its competing phases and elements may have used any of our builds. Put on one zero, their energies agreed within 0.13 meV per atom in nine of ten, but about one magnetic run in fifty ended in another state."}, "notes": ["DFT took every step of the relaxation. No distortion of lower symmetry was looked for, except any that an order of spins or orbitals brings, so the crystal may be unstable against one.", "The hull is built from a list of measured and predicted phases of these elements, in the same method. Most of those were relaxed by a learned potential and then loosely by DFT, which in a few left the potential's cell as it was.", "The formation energy leaves out zero-point energy, which matters with so much hydrogen.", "The cohesive energy is relative to free atoms, and not to free molecules.", "An organic compound can lie far above the hull and still keep, since its bonds change only over high barriers.", "The groups are judged by their atoms' distances, and leave out bonds to metals.", "A label such as C1 counts that element's sites, in the structure's order.", "The formation energy is relative to graphite, H₂ molecules, orthorhombic S₈ and solid Br₂.", "Another structure of this formula may hold other molecules, as an isomer does, and then isn't a form of the same compound."], "caution": "Some of these results are doubtful; see the notes after them.", "structure": {"cell": {"a": 6.886, "b": 8.259, "c": 10.577, "alpha": 68.6, "beta": 86.91, "gamma": 89.29}, "sites": [["C", "2i", 0.0834, 0.2481, 0.4978], ["C", "2i", 0.2499, 0.0027, 0.9933], ["C", "2i", 0.2813, 0.131, 0.7326], ["C", "2i", 0.2914, 0.9549, 0.7662], ["C", "2i", 0.3074, 0.6326, 0.7442], ["H", "2i", 0.0354, 0.6766, 0.4799], ["H", "2i", 0.0486, 0.1098, 0.5396], ["H", "2i", 0.1143, 0.2876, 0.3886], ["H", "2i", 0.1606, 0.6038, 0.7912], ["H", "2i", 0.3302, 0.57, 0.6699], ["H", "2i", 0.4173, 0.5872, 0.8197], ["S", "2i", 0.2303, 0.9749, 0.1641], ["S", "2i", 0.2519, 0.201, 0.8675], ["S", "2i", 0.2683, 0.8311, 0.939], ["S", "2i", 0.3057, 0.2873, 0.5686], ["S", "2i", 0.3372, 0.8613, 0.6459], ["Br", "2i", 0.2174, 0.291, 0.1222], ["Br", "2i", 0.2419, 0.6516, 0.245]], "relaxed_in": "r²SCAN+rVV10", "before_relaxation": {"source": "a measured one from the Crystallography Open Database", "space_group": "P-1", "cell": {"a": 6.94, "b": 8.313, "c": 10.554, "alpha": 69.04, "beta": 87.15, "gamma": 87.88}, "sites": [["C", "2i", 0.0852, 0.2605, 0.4897], ["C", "2i", 0.2516, 0.0069, 0.9895], ["C", "2i", 0.2818, 0.134, 0.7285], ["C", "2i", 0.2973, 0.9623, 0.7631], ["C", "2i", 0.3202, 0.6321, 0.746], ["H", "2i", 0.0234, 0.6904, 0.4761], ["H", "2i", 0.066, 0.1396, 0.5116], ["H", "2i", 0.0982, 0.3164, 0.3929], ["H", "2i", 0.1866, 0.6091, 0.7723], ["H", "2i", 0.3649, 0.5649, 0.6926], ["H", "2i", 0.3947, 0.602, 0.8257], ["S", "2i", 0.2273, 0.9861, 0.16], ["S", "2i", 0.2462, 0.2061, 0.8635], ["S", "2i", 0.2762, 0.8391, 0.9362], ["S", "2i", 0.3045, 0.2906, 0.5674], ["S", "2i", 0.3476, 0.8639, 0.6446], ["Br", "2i", 0.2041, 0.2942, 0.1171], ["Br", "2i", 0.2509, 0.6652, 0.2399]]}}, "values": {"formation_energy_eV_per_atom": 0.009, "energy_above_hull_meV_per_atom": 149, "cohesive_energy_eV_per_atom": 3.93, "band_gap_eV": 1.61, "gap_is_direct": true, "least_direct_gap_eV": 1.61, "density_g_per_cm3": 2.29, "volume_Å3_per_atom": 15.54, "magnetic_order": "none", "covalent_groups_of_non_metals_per_formula_unit": {"C5H6Br2S5": 1}, "dimensions_of_bonding": 0, "is_polar": false, "nearest_neighbours_Å": {"C–H": 1.09, "C–C": 1.37, "C–S": 1.69, "S–Br": 2.48}, "neighbours": {"C1 and C5": "3 H at 1.09 Å and 1 S at 1.80 to 1.82 Å", "C2": "3 S (1 at 1.69, 1 at 1.71 and 1 at 1.73 Å)", "C3 and C4": "1 C at 1.37 Å and 2 S at 1.73 to 1.74 Å", "H1, H2, H3, H4, H5 and H6": "1 C at 1.09 Å", "S1": "1 C at 1.73 Å and 2 Br at 2.48 and 2.49 Å", "S2, S3, S4 and S5": "2 C at 1.69 to 1.82 Å (96 to 103° apart)", "Br1 and Br2": "1 S at 2.48 to 2.49 Å"}, "lowest_mixture_of_other_formulas": [{"formula": "H3SBr", "space_group": "R3m", "share_of_atoms": 0.556, "formation_energy_eV_per_atom": -0.253, "structure_is_from": "OQMD"}, {"formula": "C", "share_of_atoms": 0.278}, {"formula": "S", "share_of_atoms": 0.167}], "energy_above_that_mixture_meV_per_atom": 149}, "measured": ["Measured at 150 K: a = 6.940 Å, b = 8.313 Å, c = 10.554 Å, α = 69.04°, β = 87.15° and γ = 87.88° (Bricklebank et al., Journal of the Chemical Society Dalton Transactions, 1999; COD 7027470). The relaxed volume is 1.5% smaller. In the measured cell, the relaxed fractional coordinates put every atom but H within 0.13 Å of its measured place, and every H within 0.34 Å. A measured place of H is often rough, above all where it was found with X-rays, which hardly see H and put it too near the atom that it is bonded to.", "Measured: volume 15.77 Å³/atom (150 K, diffraction)."], "notes_on_the_results": {"notes": ["The strongest bonds, judged by their lengths, form separate C₅H₆S₅Br₂ groups, and the shortest contact between those is H–H at 2.38 Å. Between atoms other than H it is C–S at 3.34 Å.", "Started from a learned potential's guess instead, DFT ends with 6 of the 36 atoms over 0.15 Å from the places that are given, by up to 0.69 Å for H, in a cell that is strained by up to 3%. That is 6 meV lower for all 36 atoms together.", "Another structure of this formula, in space group P-1 too, is level with the crystal, and has nearly the same volume.", "No moments survive from a start with parallel spins.", "The band gap is direct, at the zone-boundary point k = (0, 0.5, 0). The valence bands are as high at a point near k = (0.12, −0.28, 0.17), to within 0.01 eV. Here k is in the reciprocal axes of the conventional cell.", "In our tests on crystals of molecules, so narrow a gap in r²SCAN+rVV10 was typically 25 to 40% narrower than HSE06's, which may itself be too narrow."]}, "run_times": {"relaxation_and_ground_state": ["The learned potential PET-MAD, first guess at the structure, which DFT may not use (36 atoms): 23 s on 4 vCPUs (AMD EPYC).", "r²SCAN+rVV10 single point, 2 runs (36 atoms, 24 k-points, spin-polarised): 12 to 15 s each on 16 vCPUs (AMD EPYC).", "r²SCAN+rVV10 relaxation, 6 runs (36 atoms): from 12 s (18 k-points, 8 steps) to 32 s (24 k-points, 14 steps) on 16 vCPUs, summing to 2.3 min.", "r²SCAN+rVV10 single point with band energies, 3 runs (36 atoms, 24 k-points): from 9 s (bands at 15 k-points) to 27 s (bands at 79 k-points) on 16 vCPUs (AMD EPYC), summing to 47 s.", "Together these used 58 vCPU-minutes."]}}